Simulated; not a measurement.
{"formula": "Sc2Cr2C3", "space_group": "C2/m", "property": "electric field gradients and quadrupole couplings", "method": {"name": "r²SCAN", "program": "dft", "known_error": "In our tests on 74 crystals, none a known magnet or with a U, 83 quadrupole couplings lay typically 10% from the measured ones, but small ones can be far off, and in four salts with nearly degenerate d orbitals Fe's Mössbauer splittings were mostly 1.6 to 3 times too large."}, "notes": ["The gradients are for atoms at rest. Vzz is the tensor's principal value of largest size. A coupling is the size of eQVzz/h, for the isotope's tabulated quadrupole moment Q (Stone, IAEA, INDC(NDS)-0833, 2021). A site's number counts its element's sites in the structure's order.", "The gradients are those of the magnetic state, whose order, uneven filling of the orbitals or slight distortion can give a site a gradient or an asymmetry that the structure's symmetry forbids. Where it makes a site's atoms differ, the largest is given. An NQR line leaves out the hyperfine field of that order, which would split it.", "The remaining notes are on the crystal's structure and ground state.", "r²SCAN puts the magnetic metals Cr, Fe and Co too low in energy beside many of their compounds, so one that has been made can seem unstable, most of all where that element is among its competing phases."], "caution": "Some of these results are doubtful; see the notes after them.", "structure": {"cell": {"a": 10.368, "b": 3.165, "c": 5.273, "beta": 108.33}, "sites": [["Sc", "4i", 0.386, 0, 0.6867], ["Cr", "4i", 0.1508, 0, 0.8767], ["C", "2a", 0, 0, 0], ["C", "4i", 0.2773, 0, 0.2453]], "relaxed_in": "r²SCAN", "starting_structure": "a calculated one, made by putting other elements into a structure from the Materials Project or the Crystallography Open Database and relaxing it with the learned potential PET-OMat"}, "values": {"sites": {"Sc": {"Vzz_1e21_V_per_m2": -3.74, "asymmetry": 0.52, "Vzz_axis": "towards a neighbouring C", "isotope": "45Sc", "quadrupole_coupling_size_MHz": 19.9, "highest_NQR_line_MHz": 4.14}, "Cr": {"Vzz_1e21_V_per_m2": -3.76, "asymmetry": 0.46, "isotope": "53Cr", "quadrupole_coupling_size_MHz": 13.6, "highest_NQR_line_MHz": 7.06}, "C1": {"Vzz_1e21_V_per_m2": -1.85, "asymmetry": 0.63}, "C2": {"Vzz_1e21_V_per_m2": 1.25, "asymmetry": 0.18}}}, "ground_state": {"method": "r²SCAN", "program": "dft", "energy_above_hull_meV_per_atom": 29, "magnetic_order": "antiferromagnetic", "kind_of_order_is_decided_in_this_method": false}, "notes_on_the_results": {"notes": ["At Cr, C1 and C2, a coarser mesh of k-points may change the gradient by up to a quarter, or by 0.04 × 10²¹ V/m² where it is small.", "The remaining notes are on the crystal's structure and ground state.", "The crystal lies 29 meV per atom above another structure of this formula, one built by analogy with a form of Sc₂V₂C₃, in space group C2/m too but with its atoms arranged differently.", "The magnetic order is undecided, since the lowest states are too close to rank with confidence. DFT often gives a metal weak moments that the real one lacks, so this one's may not be real."]}, "run_times": {"this_property": ["r²SCAN single point with electric field gradients, 2 runs (7 atoms, spin-polarised): 2.2 min (2,400 k-points) and 3.6 min (5,120 k-points) on 16 vCPUs (AMD EPYC)."]}}